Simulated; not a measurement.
{"formula": "NaInGe2O6", "space_group": "C2/c", "property": "orbital make-up of the electronic states", "method": {"name": "r²SCAN, with Löwdin's projections of the states", "program": "our DFT code", "known_error": "In our tests on 61 crystals, our DFT code and VASP agreed within 0.05 eV on a centre and 1 point on a share nine times in ten, but another choice of orbitals often changes a share by 10 to 60% of itself, and typically moves a centre by 0.1 eV, or by 0.3 for an early metal's d and 0.7 for a metal's p."}, "notes": ["Our DFT code projects the states on free atoms' orbitals, made orthogonal by Löwdin's method, and our own script averages over energy, so counts and shares are approximate.", "A shell's centre is the mean energy of the middle 80% of its filled states, over all its element's atoms, and its marks are the means around their 10% and 90% points. Its count includes its share of the bonds, so a formally empty shell has one too.", "What a shell has below the lowest energy that is counted, as in the 2s bands of N, O and F, is left out, so its count can be short.", "Energies are from the valence-band top, and states are counted down to −12 eV, or −17 for In 5s and Ge 4s. A shell may have gaps between its marks, so its centre is a mean and needn't be a level. Weight in a distant band can pull a mark far out, and the centre too.", "The shares of the highest filled and the lowest empty state are means over any states that are degenerate with them. Those within 0.3 eV can differ, since a flatter band nearby can outweigh that state.", "These states are calculated without spin–orbit coupling, which would split In 5p.", "The remaining notes are on the crystal's structure and ground state.", "A crystal with this formula and space group has been made, but this one began from another, predicted structure, and needn't have the same arrangement of atoms.", "The gap in r²SCAN is typically 20 to 30% too narrow, by our tests."], "caution": "Some of these results are doubtful; see the notes after them.", "structure": {"cell": {"a": 9.997, "b": 9.7, "c": 5.207, "beta": 99.55}, "sites": [["Na", "4e", 0, 0.085, 0.25], ["In", "4e", 0, 0.7274, 0.25], ["Ge", "8f", 0.2004, 0.408, 0.2821], ["O", "8f", 0.1142, 0.274, 0.1178], ["O", "8f", 0.1262, 0.1061, 0.6538], ["O", "8f", 0.1444, 0.4373, 0.5938]], "relaxed_in": "r²SCAN", "starting_structure": "a calculated one from the Alexandria database"}, "values": {"filled_shells": {"In 5s": {"electrons_per_atom": 0.5, "centre_eV": -5.09, "lower_mark_eV": -7.1, "upper_mark_eV": -2.5}, "In 5p": {"electrons_per_atom": 0.7, "centre_eV": -3.38, "lower_mark_eV": -5.3, "upper_mark_eV": -1.4}, "Ge 4s": {"electrons_per_atom": 0.6, "centre_eV": -7.18, "lower_mark_eV": -8.5, "upper_mark_eV": -4.8}, "Ge 4p": {"electrons_per_atom": 1.0, "centre_eV": -3.98, "lower_mark_eV": -6.0, "upper_mark_eV": -1.9}, "O 2p": {"electrons_per_atom": 5.0, "centre_eV": -2.28, "lower_mark_eV": -5.6, "upper_mark_eV": -0.5}}, "shares_within_0.3_eV_of_the_valence_band_top_percent": {"O 2p": 97, "Ge 4p": 1, "the rest": 2}, "shares_within_0.3_eV_of_the_conduction_band_bottom_percent": {"Ge 4s": 21, "In 5s": 19, "O 2p": 15, "In 5p": 2, "Ge 4p": 2, "the rest": 41}, "shares_of_the_highest_filled_state_percent": {"O 2p": 98, "Ge 4p": 1, "the rest": 1}, "shares_of_the_lowest_empty_state_percent": {"Ge 4s": 21, "In 5s": 20, "O 2p": 12, "Ge 4p": 1, "In 5p": 1, "the rest": 45}}, "ground_state": {"method": "r²SCAN", "program": "our DFT code", "energy_above_hull_meV_per_atom": 66, "magnetic_order": "none"}, "notes_on_the_results": {"notes": ["The rest of the states lies in shells that aren't named, such as most elements' outer s, or in no orbital, as between the atoms. At the conduction-band bottom it is so large that the named shells are a poor description. Most metals' empty p shells aren't projected on, so their neighbours' counts and shares take in part of that weight.", "The remaining notes are on the crystal's structure and ground state.", "The crystal lies 66 meV per atom above another structure of this formula, a measured one (COD 2019641) in space group C2/c too but with its atoms arranged differently."]}, "run_times": {"this_property": ["Our DFT code, r²SCAN single point with density of states (20 atoms, 80 k-points, 704-point k-mesh for the density of states): 60 s on 16 vCPUs (Intel Xeon)."]}}